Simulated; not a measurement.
{"formula": "MgCo4Ga5", "space_group": "P4/mmm", "property": "Bader charges", "method": {"name": "r²SCAN, with Bader's analysis of the density", "program": "our DFT code", "known_error": "In our tests on over 100 crystals, our DFT code's and VASP's mean charges of an element differed by 0.01 e in the median, and by about 0.3 e at most, in perchlorates, where our DFT code's match a calculation with all the electrons."}, "notes": ["Sites are numbered by element in the order of the structure's list, and are given only where an element's atoms differ by 0.05 e or more.", "A Bader charge is not an oxidation state: in a salt it's usually smaller, and in an alloy it also counts how the atoms share the space.", "Our own script averages the atoms' charges, and gives any maximum of the density on a bond between two like atoms of a non-metal or metalloid to those atoms.", "Electrons between the atoms, as in an electride, count as an atom's unless the density has a maximum there.", "The remaining notes are on the crystal's structure and ground state.", "r²SCAN puts the magnetic metals Cr, Fe and Co too low in energy beside many of their compounds, so one that has been made can seem unstable, most of all where that element is among its competing phases.", "r²SCAN can give a metal moments that are too large, or that the real one lacks, and can choose the wrong order."], "caution": "The crystal's structure or ground state is in some doubt; see the notes after the results.", "structure": {"cell": {"a": 2.876, "c": 15.613}, "sites": [["Mg", "1a", 0, 0, 0], ["Co", "2g", 0, 0, 0.2292], ["Co", "2g", 0, 0, 0.4102], ["Ga", "1d", 0.5, 0.5, 0.5], ["Ga", "2h", 0.5, 0.5, 0.1371], ["Ga", "2h", 0.5, 0.5, 0.319]], "relaxed_in": "r²SCAN", "starting_structure": "a calculated one from the Alexandria database"}, "values": {"mean_charges_e": {"Mg": 1.52, "Co": -0.32, "Ga": -0.05}, "charges_of_unlike_sites_e": {"Ga1": 0.33, "Ga2": -0.6, "Ga3": 0.31}, "mean_basin_volumes_Å3": {"Mg": 6.5, "Co": 12.1, "Ga": 14.9}}, "ground_state": {"method": "r²SCAN", "program": "our DFT code", "energy_above_hull_meV_per_atom": 61, "magnetic_order": "antiferromagnetic", "kind_of_order_is_decided_in_this_method": false}, "notes_on_the_results": {"notes": ["The remaining notes are on the crystal's structure and ground state.", "The magnetic order is undecided, since the lowest states are too close to rank with confidence."]}, "run_times": {"this_property": ["Our DFT code, r²SCAN single point with Bader charges (20 atoms, 392 k-points, spin-polarised): 34 s on 16 vCPUs (AMD EPYC)."]}}